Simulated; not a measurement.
{"formula": "Ca3OsO6", "space_group": "P2_1/c", "property": "electronic permittivity and Born charges", "method": {"name": "HSE06 perturbation theory, with the ions held, on the structure from r²SCAN, in its magnetic order", "program": "dft", "known_error": "In our tests of HSE06 on 15 magnetic insulators, beside four in which it gave no value or didn't finish, the electronic permittivity was typically 6% from the measured one, and no crystal's mean error was much over 10%, except in two compounds of Eu, whose values were 20 and 51% too high, but no tested crystal had a moment on a 4d or 5d metal."}, "notes": ["The indices and the reflectance, at normal incidence, hold well below the gap and above the vibrations, and the polarisability is by Clausius and Mossotti's relation. A single permittivity is a mean over directions, and the single index and the reflectance follow from the mean electronic permittivity. The principal indices are listed lowest first, and the birefringence is their spread.", "Tensors have x along a and y in the plane of a and b, and a Born tensor is that of the atom at its site's listed position, with a row for each direction of the field. An element's sites are numbered in the structure's order.", "The structure's stability wasn't tested in HSE06.", "The values leave out spin–orbit coupling.", "The remaining notes are on the crystal's structure and ground state.", "The measured crystal that matches it was made under high pressure, and may be only metastable at normal pressure.", "The magnetic orders were compared without spin–orbit coupling, which is strong on Os, and can change which is lowest.", "r²SCAN can choose the wrong magnetic order, or give one to a crystal that really has none."], "caution": "Some of these results are doubtful; see the notes after them.", "values": {"electronic_permittivity": 4.76, "refractive_index": 2.18, "principal_refractive_indices": [2.086, 2.207, 2.251], "birefringence": 0.165, "reflectance_below_the_gap": 0.138, "electronic_polarisability_Å3_per_formula_unit": 16.9, "electronic_permittivity_tensor": [[4.56, 0, 0.32], [0, 4.87, 0], [0.32, 0, 4.86]], "born_charges_e": [{"site": "Ca1", "mean": 3.03, "tensor": [[2.92, 0.35, -0.49], [-0.35, 3.18, 0.04], [0.46, 0.14, 3.0]]}, {"site": "Ca2", "mean": 2.44, "tensor": [[2.45, 0, 0.2], [0.33, 2.48, 0.18], [-0.09, 0.32, 2.39]]}, {"site": "Os", "mean": 6.72, "tensor": [[6.5, 0.68, 0.19], [0.38, 6.74, 0.21], [0.1, 0.04, 6.9]]}, {"site": "O1", "mean": -2.39, "tensor": [[-3.11, 1.04, -0.35], [1.02, -2.39, 0.28], [-0.49, 0.22, -1.68]]}, {"site": "O2", "mean": -2.47, "tensor": [[-2.16, -1.12, -0.4], [-1.14, -3.38, -0.55], [-0.41, -0.64, -1.88]]}, {"site": "O3", "mean": -2.45, "tensor": [[-1.89, -0.07, 0.7], [0.05, -1.67, 0.23], [0.7, 0.33, -3.79]]}]}, "structure": {"cell": {"a": 5.531, "b": 5.797, "c": 9.658, "beta": 124.6}, "sites": [["Ca", "2a", 0, 0, 0], ["Ca", "4e", 0.2249, 0.0614, 0.7447], ["Os", "2d", 0.5, 0, 0.5], ["O", "4e", 0.1603, 0.1811, 0.4434], ["O", "4e", 0.2654, 0.7261, 0.4321], ["O", "4e", 0.3889, 0.0478, 0.2745]], "relaxed_in": "r²SCAN", "starting_structure": "a measured one from the Crystallography Open Database"}, "ground_state": {"method": "r²SCAN", "program": "dft", "energy_above_hull_meV_per_atom": 0, "magnetic_order": "antiferromagnetic"}, "notes_on_the_results": {"notes": ["Where the gap without exact exchange is narrow or closed, as it is here, HSE06's electronic permittivity can be far off.", "The remaining notes are on the crystal's structure and ground state.", "The ground state's band edges weren't searched for again with spin–orbit coupling, so its gap with that may be too wide.", "Without a U, the gap in r²SCAN of a compound with moments on an open d shell can be several times too narrow."]}, "run_times": {"this_property": ["HSE06 single point (40 atoms, 16 k-points, spin-polarised): 1.9 min on 16 vCPUs (AMD EPYC).", "HSE06 DFPT permittivity and Born charges with their ground state (40 atoms, 16 k-points, further k-points of its own for the field's response, spin-polarised): 19 min on 32 vCPUs (Intel Xeon).", "Together these used 11 vCPU-hours."]}}